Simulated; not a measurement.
{"formula": "Ca5Pd2", "space_group": "C2/c", "property": "surface energy and work function", "of": {"face": "(1 0 0)", "termination": "Ca, with Pd at 1.73 Å beneath it as cut"}, "method": {"name": "r²SCAN on a slab", "program": "dft", "known_error": "In our r²SCAN tests, work functions were 0.2 eV too low on average and up to 0.7 (37 faces of 16 crystals), and five elements' mean surface energies within 21% of measurement; compounds' are untested."}, "notes": ["The surface stress is rough: in our test on one face of a metal, it went from 0.8 to 1.9 N/m with the mesh and the thickness.", "The cut breaks 19.5 Ca–Ca (3.65 to 3.76 Å) and 7.8 Ca–Pd (3.19 Å) bonds per nm², for the two new faces together.", "The slab is bare and stoichiometric. A learned potential (PET-OMat) chose its cut and starting positions, from which r²SCAN relaxed it. A reconstruction may have been missed, and no other thickness was tried."], "values": {"surface_energy_J_per_m2": 0.59, "work_function_eV": 2.63, "tensile_surface_stress_averaged_over_directions_N_per_m": 0.7, "outer_atoms_move_out_from_slab_middle_A": {"Ca": -0.12}}, "structure": {"cell": {"a": 16.54, "b": 6.696, "c": 7.668, "beta": 97.27}, "sites": [["Ca", "4e", 0, 0.0743, 0.25], ["Ca", "8f", 0.091, 0.3943, 0.9169], ["Ca", "8f", 0.2163, 0.079, 0.3201], ["Pd", "8f", 0.1109, 0.2099, 0.5818]], "relaxed_in": "r²SCAN", "starting_structure": "a calculated one from the Materials Project", "slab": {"atoms": 28, "thickness_A": 16.4, "surface_cell": {"a": 6.7, "b": 7.67, "gamma": 90.0}}}, "ground_state": {"method": "r²SCAN", "program": "dft", "energy_above_hull_meV_per_atom": 0, "magnetic_order": "none"}, "run_times": {"this_property": ["The learned potential PET-OMat, first guess at the structure, which DFT may not use (14 atoms): 10 s on 4 vCPUs (AMD EPYC).", "The learned potential PET-OMat, screening and relaxations of candidate slabs, 3 runs (at most 112 atoms): from 47 s (1 face) to 7.2 min (15 faces) on 16 vCPUs (AMD EPYC), summing to 8.9 min.", "r²SCAN relaxation in a fixed cell, 3 runs (28 atoms, cell with vacuum): from 38 s (30 k-points, 3 steps) to 60 s (30 k-points, 5 steps) on 16 vCPUs (AMD EPYC), summing to 2.5 min.", "r²SCAN single point, 6 runs: from 52 s (28 atoms, 72 k-points, cell with vacuum) to 1.8 min (14 atoms, 616 k-points) on 16 vCPUs (AMD EPYC), summing to 7.0 min.", "Together these used 4.9 vCPU-hours.", "These runs were for 3 cuts of its faces together."]}}